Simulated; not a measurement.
{"formula": "La2PdPt", "space_group": "Amm2", "property": "surface energy and work function", "of": {"face": "(0 1 1)", "terminations": ["La, with Pd at 1.04 Å beneath it as cut", "La, with Pt at 1.03 Å beneath it as cut"]}, "method": {"name": "r²SCAN on a slab", "program": "dft", "known_error": "In our r²SCAN tests, work functions were 0.2 eV too low on average and up to 0.7 (37 faces of 16 crystals), and five elements' mean surface energies within 21% of measurement; compounds' are untested."}, "notes": ["The surface stress is rough: in our test on one face of a metal, it went from 0.8 to 1.9 N/m with the mesh and the thickness.", "The slab's two sides differ, so its energy and stress are their means, and any pair of numbers is in the order of the terminations.", "The slab is bare and stoichiometric. A learned potential (PET-OMat) chose its cut and starting positions, from which r²SCAN relaxed it, with its middle held. A reconstruction may have been missed, and no other thickness was tried.", "The values leave out spin–orbit coupling."], "values": {"mean_surface_energy_J_per_m2": 1.12, "work_function_eV": [2.21, 2.22], "mean_tensile_surface_stress_averaged_over_directions_N_per_m": 1.3, "outer_atoms_move_out_from_slab_middle_A": [{"La": -0.16}, {"La": -0.14}]}, "structure": {"cell": {"a": 4.595, "b": 3.984, "c": 11.11}, "sites": [["La", "2a", 0, 0, 0], ["La", "2b", 0.5, 0, 0.2697], ["Pd", "2a", 0, 0, 0.7237], ["Pt", "2b", 0.5, 0, 0.5447]], "relaxed_in": "r²SCAN", "starting_structure": "a calculated one from the Open Quantum Materials Database", "slab": {"atoms": 16, "thickness_A": 15.0, "surface_cell": {"a": 4.59, "b": 5.9, "gamma": 90.0}}}, "ground_state": {"method": "r²SCAN", "program": "dft", "energy_above_hull_meV_per_atom": 0, "magnetic_order": "none"}, "notes_on_the_results": {"notes": ["The cut breaks 22.1 La–La (3.78 to 3.98 Å), 11.1 La–Pd (3.08 to 3.18 Å) and 11.1 La–Pt (3.08 to 3.20 Å) bonds per nm², for the two new faces together.", "Another cut of this face gives 1.06 J/m², as the mean of its two sides."]}, "run_times": {"this_property": ["The learned potential PET-OMat, first guess at the structure, which DFT may not use (4 atoms): 11 s on 4 vCPUs (AMD EPYC).", "The learned potential PET-OMat, screening and relaxations of candidate slabs, 3 runs (at most 112 atoms): from 22 s (1 face) to 1.9 min (13 faces) on 16 vCPUs (AMD EPYC), summing to 2.7 min.", "r²SCAN relaxation in a fixed cell, 4 runs (cell with vacuum): from 27 s to 63 s (both of those: 16 atoms, 56 k-points, 5 steps) on 16 vCPUs, summing to 2.8 min.", "r²SCAN single point, 4 runs (cell with vacuum): from 32 s (12 atoms, 168 k-points) to 84 s (16 atoms, 120 k-points) on 16 vCPUs (Intel Xeon), summing to 3.7 min.", "r²SCAN single point, 3 runs (4 atoms): from 79 s (2,940 k-points) to 1.8 min (2,160 k-points) on 4 vCPUs (Intel Xeon), summing to 4.8 min.", "Together these used 2.8 vCPU-hours.", "These runs were for 4 cuts of its faces together."]}}